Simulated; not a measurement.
{"formula": "Cs3TbDy2Se6", "space_group": "C2/m", "property": "effective masses", "method": {"name": "r²SCAN+rVV10 without spin–orbit coupling or phonons, as the bare bands' conductivity masses, averaged over each edge's carriers at 300 K", "program": "Our DFT code and BoltzTraP2 26.3.1", "known_error": "We have no test with 4f electrons in the core, and in our tests against HSE06 with spin–orbit coupling, r²SCAN's mean masses were 8% off for the electrons of 12 semiconductors and 13% off for the holes of nine, which were mostly too light."}, "notes": ["A carrier's mass is the harmonic mean over directions.", "The distance to the next band is the least at one k-point, among the states within 0.1 eV of the edge.", "Real 4f levels, which are left out, can lie within the gap, and then take the place of a band edge.", "Coordinates of k are in the reciprocal axes of the conventional cell.", "The remaining notes are on the crystal's structure and ground state.", "Tb and Dy are calculated as trivalent, with their 4f electrons held in the core, so those moments and levels are left out. Their PAW files are pslibrary's, regenerated with an added f projector that was set by agreement with VASP.", "The gap in r²SCAN+rVV10 is usually too narrow, but the 4f levels that are left out, above all Pr's and Tb's, can really lie inside a wide gap, and make the real one narrower still."], "values": {"electron_mass_mₑ": 0.46, "electron_masses_by_direction_mₑ": {"along b": 0.42, "along a": 0.42, "normal to the ab plane": 0.56}, "electron_density_of_states_mass_mₑ": 1.1, "effective_density_of_conduction_states_at_300_K_per_cm3": 3.1e+19, "conduction_bottom_at": "zone-boundary point k = (0, 1, 0)", "distance_to_the_next_conduction_band_eV": 0.49, "hole_mass_mₑ": 0.76, "hole_masses_by_direction_mₑ": {"along a": 0.54, "along b": 0.55, "normal to the ab plane": 4.0}, "hole_density_of_states_mass_mₑ": 1.5, "effective_density_of_valence_states_at_300_K_per_cm3": 4.5e+19, "valence_top_at": "Γ", "distance_to_the_next_valence_band_eV": 0.0}, "structure": {"cell": {"a": 7.288, "b": 12.625, "c": 8.662, "beta": 106.29}, "sites": [["Cs", "2a", 0, 0, 0], ["Cs", "4g", 0, 0.3337, 0], ["Tb", "2d", 0, 0.5, 0.5], ["Dy", "4h", 0, 0.1667, 0.5], ["Se", "4i", 0.2277, 0, 0.6867], ["Se", "8j", 0.2296, 0.3327, 0.6869]], "relaxed_in": "r²SCAN+rVV10", "starting_structure": "a calculated one from the Alexandria database"}, "ground_state": {"method": "r²SCAN+rVV10", "program": "our DFT code", "energy_above_hull_meV_per_atom": 3, "magnetic_order_without_4f_moments": "none"}, "notes_on_the_results": {"notes": ["Two bands meet at the valence top, to within 5 meV."]}, "run_times": {"this_property": ["Our DFT code, r²SCAN+rVV10 single point with band energies, 6 runs (12 atoms, 30 k-points): from 12 s (bands at 49 k-points) to 41 s (bands at 320 k-points) on 16 vCPUs (Intel Xeon), summing to 2.7 min.", "BoltzTraP2, band interpolation and Boltzmann transport (12 atoms, 6 bands, 615 irreducible k-points): 39 s on 4 vCPUs (AMD EPYC).", "Together these used 45 vCPU-minutes."]}}